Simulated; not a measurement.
{"formula": "VRh2Al3", "space_group": "P4/mmm", "property": "orbital make-up of the electronic states", "method": {"name": "r²SCAN, with Löwdin's projections of the states", "program": "our DFT code", "known_error": "In our tests on 61 crystals, our DFT code and VASP agreed within 0.05 eV on a centre and 1 point on a share nine times in ten, but another choice of orbitals often changes a share by 10 to 60% of itself, and typically moves a centre by 0.1 eV, or by 0.3 for an early metal's d and 0.7 for a metal's p."}, "notes": ["Our DFT code projects the states on free atoms' orbitals, made orthogonal by Löwdin's method, and our own script averages over energy, so counts and shares are approximate.", "A shell's centre is the mean energy of the middle 80% of its filled states, over all its element's atoms, and its marks are the means around their 10% and 90% points. Its count includes its share of the bonds, so a formally empty shell has one too.", "Energies are from the Fermi level, and states are counted down to −12 eV, or −17 for V 3d and Al 3p. A shell may have gaps between its marks, so its centre is a mean and needn't be a level. Weight in a distant band can pull a mark far out, and the centre too.", "Densities of states are of both spins, and are converged to about 5%, except beside narrow peaks and in dips. Those at the Fermi level are averaged over about 0.1 eV, so beside a steep edge they take in its tail.", "The rest of the states lies in shells that aren't named, such as most elements' outer s, or in no orbital, as between the atoms. Most metals' empty p shells aren't projected on, so their neighbours' counts and shares take in part of that weight."], "caution": "The crystal's structure or ground state is in some doubt; see the notes after the results.", "structure": {"cell": {"a": 2.977, "c": 9.275}, "sites": [["V", "1a", 0, 0, 0], ["Rh", "2g", 0, 0, 0.3385], ["Al", "1d", 0.5, 0.5, 0.5], ["Al", "2h", 0.5, 0.5, 0.1792]], "relaxed_in": "r²SCAN", "starting_structure": "a calculated one from the Alexandria database"}, "values": {"filled_shells": {"V 3d": {"electrons_per_atom": 4.0, "centre_eV": -1.57, "lower_mark_eV": -4.0, "upper_mark_eV": -0.3}, "Rh 4d": {"electrons_per_atom": 8.5, "centre_eV": -3.43, "lower_mark_eV": -5.8, "upper_mark_eV": -1.7}, "Al 3p": {"electrons_per_atom": 2.1, "centre_eV": -4.2, "lower_mark_eV": -7.7, "upper_mark_eV": -1.3}}, "states_at_the_fermi_level_per_eV_per_atom": 0.5, "mean_states_per_eV_per_atom_in_ranges_from_the_fermi_level": {"−1.5 to 0 eV": 0.51, "−0.3 to 0 eV": 0.5, "0 to 0.3 eV": 0.4, "0 to 1.5 eV": 0.48}, "shares_at_the_fermi_level_percent": {"V 3d": 53, "Al 3p": 20, "Rh 4d": 19, "the rest": 8}, "states_at_the_fermi_level_per_eV_per_atom_of_its_element": {"V 3d": 1.59, "Rh 4d": 0.29, "Al 3p": 0.2}}, "ground_state": {"method": "r²SCAN", "program": "our DFT code", "energy_above_hull_meV_per_atom": 53, "magnetic_order": "antiferromagnetic"}, "notes_on_the_results": {"notes": ["Within 1.5 eV of the Fermi level the density of states, per eV and atom and averaged over about 0.1 eV, is highest (0.94) at −1.25 eV. Within 1.5 eV of the Fermi level it is lowest (0.27) at −0.50 eV.", "The remaining notes are on the crystal's structure and ground state.", "Only some starts reach its moments, and DFT often gives such a metal moments that the real one lacks, so this one's may not be real."]}, "run_times": {"this_property": ["Our DFT code, r²SCAN single point with density of states (12 atoms, 9×9×9 k-mesh, 16×16×16 k-mesh for the density of states, spin-polarised): 32 s on 16 vCPUs (AMD EPYC)."]}}